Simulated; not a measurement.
{"formula": "Na4Be(NH2)6", "space_group": "Fdd2", "property": "electric field gradients and quadrupole couplings", "method": {"name": "r²SCAN", "program": "dft", "known_error": "In our tests on 74 crystals, 83 quadrupole couplings of various elements lay typically 10% from the measured ones, and within 25% four times in five, though small ones can be far off."}, "notes": ["The gradients are for atoms at rest. Vzz is the tensor's principal value of largest size. A coupling is the size of eQVzz/h, for the isotope's tabulated quadrupole moment Q (Stone, IAEA, INDC(NDS)-0833, 2021). A site's number counts its element's sites in the structure's order.", "Our tests had no ²H, and no ¹⁴N in a molecule. Where water or a CH₃, NH₃ or NH₄ group turns, a measured coupling is an average, and can be far smaller.", "The remaining notes are on the crystal's structure and ground state.", "The gap in r²SCAN is typically 20 to 30% too narrow, by our tests."], "structure": {"cell": {"a": 7.762, "b": 21.484, "c": 10.081}, "sites": [["Na", "16b", 0.0175, 0.1008, 0], ["Na", "16b", 0.0515, 0.2536, 0.4276], ["Be", "8a", 0, 0, 0.8224], ["N", "16b", -0.0016, 0.4149, 0.7333], ["N", "16b", 0.0074, 0.434, 0.2228], ["N", "16b", 0.0693, 0.2572, 0.1779], ["H", "16b", 0.0087, 0.2154, 0.1901], ["H", "16b", 0.0121, 0.4419, 0.1231], ["H", "16b", 0.0214, 0.0739, 0.3307], ["H", "16b", 0.0271, 0.2144, 0.6454], ["H", "16b", 0.0909, 0.0971, 0.7317], ["H", "16b", 0.0955, 0.383, 0.7405]], "relaxed_in": "r²SCAN", "starting_structure": "a calculated one from the Open Quantum Materials Database"}, "values": {"sites": {"Na1": {"Vzz_1e21_V_per_m2": -0.96, "asymmetry": 0.67, "Vzz_axis": "at 74° to its shortest bond (to N)", "isotope": "23Na", "quadrupole_coupling_size_MHz": 2.4, "highest_NQR_line_MHz": 1.29}, "Na2": {"Vzz_1e21_V_per_m2": -0.42, "asymmetry": 0.59, "Vzz_axis": "at 22° to the line to its nearest atom, an H", "isotope": "23Na", "quadrupole_coupling_size_MHz": 1.07, "highest_NQR_line_MHz": 0.565}, "Be": {"Vzz_1e21_V_per_m2": 0.111, "asymmetry": 0.78, "isotope": "9Be", "quadrupole_coupling_size_MHz": 0.142, "highest_NQR_line_MHz": 0.078}, "N1": {"Vzz_1e21_V_per_m2": -7.65, "asymmetry": 0.79, "isotope": "14N", "quadrupole_coupling_size_MHz": 3.78, "highest_NQR_line_MHz": 3.58}, "N2": {"Vzz_1e21_V_per_m2": -7.89, "asymmetry": 0.71, "isotope": "14N", "quadrupole_coupling_size_MHz": 3.9, "highest_NQR_line_MHz": 3.62}, "N3": {"Vzz_1e21_V_per_m2": -7.52, "asymmetry": 0.74, "isotope": "14N", "quadrupole_coupling_size_MHz": 3.72, "highest_NQR_line_MHz": 3.48}, "H1": {"Vzz_1e21_V_per_m2": 3.74, "asymmetry": 0.12, "isotope": "2H", "quadrupole_coupling_size_MHz": 0.258, "highest_NQR_line_MHz": 0.202}, "H2": {"Vzz_1e21_V_per_m2": 3.83, "asymmetry": 0.13, "isotope": "2H", "quadrupole_coupling_size_MHz": 0.264, "highest_NQR_line_MHz": 0.207}, "H3": {"Vzz_1e21_V_per_m2": 3.84, "asymmetry": 0.12, "isotope": "2H", "quadrupole_coupling_size_MHz": 0.265, "highest_NQR_line_MHz": 0.207}, "H4": {"Vzz_1e21_V_per_m2": 3.69, "asymmetry": 0.1, "isotope": "2H", "quadrupole_coupling_size_MHz": 0.255, "highest_NQR_line_MHz": 0.198}, "H5": {"Vzz_1e21_V_per_m2": 3.81, "asymmetry": 0.12, "isotope": "2H", "quadrupole_coupling_size_MHz": 0.263, "highest_NQR_line_MHz": 0.206}, "H6": {"Vzz_1e21_V_per_m2": 3.87, "asymmetry": 0.12, "isotope": "2H", "quadrupole_coupling_size_MHz": 0.268, "highest_NQR_line_MHz": 0.209}}}, "ground_state": {"method": "r²SCAN", "program": "dft", "energy_above_hull_meV_per_atom": 0, "magnetic_order": "none"}, "run_times": {"this_property": ["r²SCAN single point with electric field gradients (46 atoms, 96 k-points): 8 s on 16 vCPUs (AMD EPYC)."]}}